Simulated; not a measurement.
{"formula": "AuTe2Br", "space_group": "Cm", "property": "electric field gradients and quadrupole couplings", "method": {"name": "r²SCAN+rVV10", "program": "dft", "known_error": "These runs use's own PAW data, which differ from the ground state's."}, "notes": ["The gradients are for atoms at rest. Vzz is the tensor's principal value of largest size. A coupling is the size of eQVzz/h, for the isotope's tabulated quadrupole moment Q (Stone, IAEA, INDC(NDS)-0833, 2021). A site's number counts its element's sites in the structure's order.", "Spin–orbit coupling is left out, which can move the gradients at and beside Au and Te. In our tests it moved some heavy elements' by next to nothing, and Bi's in Bi₂Se₃ by over half."], "caution": "Some of these results are doubtful; see the notes after them.", "values": {"sites": {"Au": {"Vzz_1e21_V_per_m2": 27.0, "asymmetry": 0.24, "Vzz_axis": "at 89° to its shortest bond (to Te)", "isotope": "197Au", "quadrupole_coupling_size_MHz": 356, "highest_NQR_line_MHz": 180}, "Te1": {"Vzz_1e21_V_per_m2": 49.8, "asymmetry": 0.06}, "Te2": {"Vzz_1e21_V_per_m2": 13.0, "asymmetry": 0.59}, "Br": {"Vzz_1e21_V_per_m2": 19.3, "asymmetry": 0.68, "isotope": "79Br", "quadrupole_coupling_size_MHz": 144, "highest_NQR_line_MHz": 77.2}}}, "structure": {"cell": {"a": 12.896, "b": 4, "c": 4.809, "beta": 105.98}, "sites": [["Au", "2a", 0, 0, 0], ["Te", "2a", 0.4136, 0, 0.6335], ["Te", "2a", 0.5864, 0, 0.3626], ["Br", "2a", 0.2375, 0, 0.9171]], "relaxed_in": "r²SCAN+rVV10", "starting_structure": "a calculated one from the Open Quantum Materials Database"}, "ground_state": {"method": "r²SCAN+rVV10", "program": "dft", "energy_above_hull_meV_per_atom": 18, "magnetic_order": "none"}, "notes_on_the_results": {"notes": ["By Löwdin's projections in the DFT code, Au's d orbitals hold 9.58 electrons, and dxy + dx²−y² − (dxz + dyz)/2 − dz² is −0.28, with z along the axis of Vzz. These counts move charge from anions to cations, so they compare only between sites with like neighbours, and to about 0.03 electron. A positive imbalance makes Vzz more positive, but uneven p orbitals, which aren't counted, often outweigh it.", "The gradient at Au is less sure than the known error says. Those of linear gold(I) were 11 to 38% too small, and those of square-planar gold(III) up to 1.9 mm/s off, most of all where the measured one is near zero.", "At Te1, Te2 and Br, a coarser mesh of k-points may change the gradient by up to a quarter, or by 0.04 × 10²¹ V/m² where it is small.", "The remaining notes are on the crystal's structure and ground state.", "The crystal lies 18 meV per atom above another structure of this formula, one built by analogy with a form of AuTe₂Cl, in space group Cmcm."]}, "run_times": {"this_property": ["r²SCAN+rVV10 single point with electric field gradients (4 atoms, 9,720 k-points): 2.9 min on 16 vCPUs (Intel Xeon).", "r²SCAN+rVV10 single point with electric field gradients on a coarser k-mesh as a check (4 atoms, 3,600 k-points): 6.0 min on 4 vCPUs (Intel Xeon).", "r²SCAN+rVV10 single point (4 atoms, 1,944 k-points): 15 s on 16 vCPUs (AMD EPYC).", "Together these used 75 vCPU-minutes."]}}